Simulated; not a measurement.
{"formula": "Y2AlVO6", "space_group": "P2_1/c", "property": "magnetic ground state among collinear orders", "method": {"name": "r²SCAN+U (U = 1 eV on V)", "program": "dft", "known_error": "On oxides and halides with a U in our tests, it told rightly whether a magnet has a net moment or is an antiferromagnet in 158 of 184, missed measured ordered moments by 0.3 μB on average, and gave an order to 10 of 11 that really have none. Its competing phases and elements may have used one too. Put on one zero, their energies agreed within 0.13 meV per atom in nine of ten, but about one magnetic run in fifty ended in another state."}, "notes": ["The moments are spins alone, and a site's is that within a sphere whose radius is about 0.4 of its atom's shortest bond.", "In our tests on oxides, the gap in r²SCAN with a U missed measured ones by 0.5 eV on average, and was about as often too wide as too narrow."], "caution": "Some of these results are doubtful; see the notes after them.", "structure": {"cell": {"a": 5.244, "b": 5.482, "c": 9.107, "beta": 124.97}, "sites": [["Y", "4e", 0.2314, 0.0631, 0.749], ["Al", "2a", 0, 0, 0], ["V", "2d", 0.5, 0, 0.5], ["O", "4e", 0.1319, 0.211, 0.4459], ["O", "4e", 0.2475, 0.6963, 0.4502], ["O", "4e", 0.3438, 0.0309, 0.2441]], "relaxed_in": "r²SCAN+U (U = 1 eV on V)", "starting_structure": "a calculated one from the Alexandria database"}, "values": {"magnetic_order": "antiferromagnetic", "kind_of_order_is_decided_in_this_method": false, "net_moment_μB_per_formula_unit": 0.0, "site_moments_μB": {"V": [1.5, -1.5]}, "list_of_orders": [{"order": "the ground state's order (spins opposed in none of the V–V pairs at 5.24 Å, half at 5.32 Å, all at 5.48 Å and none at 7.46 Å)", "energy_meV_per_magnetic_atom": -0.4}, {"order": "spins opposed in none of the V–V pairs at 5.24 Å, half at 5.32 Å, all at 5.48 Å and all at 7.46 Å", "energy_meV_per_magnetic_atom": -0.3}, {"order": "parallel spins", "energy_meV_per_magnetic_atom": 0}, {"order": "spins opposed in all of the V–V pairs at 5.24 Å, half at 5.32 Å, all at 5.48 Å and none at 7.46 Å", "energy_meV_per_magnetic_atom": 0.0}]}, "ground_state": {"method": "r²SCAN+U", "program": "dft", "energy_above_hull_meV_per_atom": 6}, "notes_on_the_results": {"notes": ["By their coarse meshes of k-points, the list's energies can be several meV off.", "The lowest orders that were compared lie within 1 meV per magnetic atom of each other, so in this method the crystal would order only below about 10 K, if at all, unless other pairs of spins couple more strongly.", "The magnetic order is undecided, since the lowest states are too close to rank with confidence. One of them has a net moment of 2.0 μB per formula unit, and the values are for another. Spins are parallel out to 5.24 Å, and opposed in half of the V–V pairs at 5.32 Å and in all at 5.48 Å. The spins form (010) layers 2.7 Å apart, two up and two down.", "This is the lowest state found from 11 collinear starts. The list's distances and energies, per V, are from rougher runs with fewer k-points, on the structure relaxed from parallel spins. With the full k-points, and relaxed only where that promised a gain, this state lies 0.4 meV per V below parallel spins. Relaxing this order promised next to no gain, so its structure is the one to which the parallel start relaxed. The gap depends on the order: in r²SCAN+U and on the same k-points, another state, with a net moment of 2.0 μB per formula unit, has a gap that is 0.19 eV narrower. The list leaves out further states, from 0.0 up.", "The electrons with a U may settle in several states, and this is the lowest that a search found in this cell."]}}